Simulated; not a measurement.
{"formula": "LaCO", "space_group": "C2/m", "property": "point defect", "of": {"defect": "N on O's site"}, "method": {"name": "HSE06 supercell at one k-point, with the atoms held where r²SCAN left them after a search in PBEsol, and corrected for its size", "program": "VASP 6.6.1, with our DFT code for the band gap and the permittivities, and pydefect 0.10.1 for the correction", "known_error": "Only two deep acceptors' levels were checked, which were 0.06 and 0.13 eV deeper than measured."}, "notes": ["Charges from +3 to −1 were calculated, in a supercell of 48 atoms whose images lie 9.7 Å apart. There, at one mean-value k-point, away from Γ, VASP relaxed 21 defect structures with PBEsol, and then, with r²SCAN, the best at each charge that the defect held. A relaxation stops, often at its first step in the second functional, once it is predicted to gain under 4 meV more in the first or 8 meV in the second, and that gain is counted. One that runs out of steps may have up to 50 meV left. The size correction (after Kumagai and Oba) uses a static permittivity of 12.9 to 15.1 by axis.", "Only the nearest neighbours are listed, so longer bonds may be left out.", "The remaining notes are on the crystal's structure and ground state.", "The gap in r²SCAN is typically 20 to 30% too narrow, by our tests."], "caution": "Some of these results are doubtful; see the notes after them.", "values": {"host_band_gap_eV": 4.42, "stable_charges": [3, -1], "transition_levels": [{"charges": "+3/-1", "above_valence_band_eV": 2.52, "below_conduction_band_eV": 1.9}]}, "structure": {"cell": {"a": 7.087, "b": 4.003, "c": 7.351, "beta": 95.47}, "sites": [["La", "4i", 0.184, 0, 0.2077], ["C", "4i", 0.4594, 0, 0.5718], ["O", "4i", 0.1524, 0, 0.8794]], "relaxed_in": "r²SCAN", "starting_structure": "a calculated one from the Materials Project"}, "ground_state": {"method": "r²SCAN", "program": "our DFT code", "energy_above_hull_meV_per_atom": 34, "magnetic_order": "none"}, "notes_on_the_results": {"notes": ["VASP then ran HSE06 on five of the defect's structures and on the perfect cell, with the atoms held. Those are the states that were stable in r²SCAN or might become so, and the hybrid hasn't tested any other charge. The valence-band top is the perfect cell's highest level, moved by r²SCAN's step from its k-point to the true top, and the gap of 4.4 eV is HSE06's by our DFT code.", "As the Fermi level rises through the gap, the defect's charge goes from +3 to −1. (+3/−1) lies 2.52 eV above the valence-band top and 1.90 eV below the conduction-band bottom. It takes more than one electron at once (negative U), and there the charge +2 lies 0.67 eV higher, +1 lies 2.17 eV higher and 0 lies 0.71 eV higher.", "Counting from the valence-band top, the study from r²SCAN's energies, in the same gap, has (+3/−1) at 2.42 eV.", "At a charge of −1, it has 4 La at 2.34 to 2.39 Å and 1 O at 2.99 Å, where O had 4 La at 2.40 to 2.43 Å and 1 O at 2.92 Å. At a charge of +3, it has 2 C at 1.35 Å and 1 La at 2.51 Å, where O had 4 La at 2.40 to 2.43 Å and 1 O at 2.92 Å (of which 3 La are now 3.00 to 4.48 Å away and 1 O is now 3.94 Å away), and lies 1.8 Å off the site, and 2 C atoms have moved 1.0 Å off their sites.", "Much of the conduction-band bottom lies on La, whose 4f levels r²SCAN misplaces, so the defect's levels are less sure than usual.", "HSE06 often makes so wide a gap too narrow, by a few tenths of an eV or, in the widest, by over 2 eV, so levels may lie further from one edge or both than is given, and one just inside the true gap may be missed."]}, "run_times": {"this_property": ["Our DFT code, r²SCAN single point (6 atoms, 96 k-points): 7 s on 4 vCPUs (AMD EPYC).", "Our DFT code, HSE06 single point with band energies (6 atoms, 50 k-points, bands at 3 k-points): 30 s on 16 vCPUs (AMD EPYC).", "Our DFT code, r²SCAN single point with band energies (6 atoms, 192 k-points, bands at 4 k-points): 9 s on 4 vCPUs (AMD EPYC).", "Our DFT code, r²SCAN DFPT Γ-point phonons, permittivity and Born charges with their ground state (6 atoms, 96 k-points, further k-points of its own for the field's response): 13 s on 16 vCPUs (AMD EPYC).", "pydefect, finite-size charge corrections, 30 runs: 2 to 4 s each on 4 vCPUs, summing to 77 s.", "Its runs, timed or not, include those on the perfect crystal, and the semilocal search for the defect's structures."]}}